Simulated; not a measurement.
{"formula": "Cu3Au3Zn8", "space_group": "P-1", "property": "Mössbauer parameters", "of": {"nucleus": "197Au"}, "method": {"name": "r²SCAN", "program": "dft", "known_error": "Those of linear gold(I) were 11 to 38% too small, and those of square-planar gold(III) up to 1.9 mm/s off, most of all where the measured one is near zero."}, "notes": ["Spin–orbit coupling is left out, which can move the gradients at and beside Au. In our tests it moved some heavy elements' by next to nothing, and Bi's in Bi₂Se₃ by over half.", "The line was fitted to shifts from −1.47 to +2.45 mm/s, so one outside that range may be further off."], "values": {"sites": {"Au1": {"isomer_shift_mm_per_s": null, "quadrupole_splitting_mm_per_s": 2.92, "Vzz_1e21_V_per_m2": 26.6, "asymmetry": 0.45, "Vzz_axis": "at 83° to its shortest bond (to Zn)"}, "Au2": {"isomer_shift_mm_per_s": null, "quadrupole_splitting_mm_per_s": -2.0, "Vzz_1e21_V_per_m2": -17.7, "asymmetry": 0.63, "Vzz_axis": "at 22° to its shortest bond (to Cu)"}}}, "structure": {"cell": {"a": 4.271, "b": 6.79, "c": 7.576, "alpha": 93.73, "beta": 97.68, "gamma": 104.75}, "sites": [["Cu", "1a", 0, 0, 0], ["Cu", "2i", 0.4045, 0.8538, 0.1795], ["Au", "1g", 0, 0.5, 0.5], ["Au", "2i", 0.2497, 0.74, 0.8364], ["Zn", "2i", 0.0371, 0.0531, 0.6687], ["Zn", "2i", 0.2033, 0.3613, 0.9423], ["Zn", "2i", 0.4209, 0.5064, 0.2881], ["Zn", "2i", 0.4816, 0.8218, 0.5282]], "relaxed_in": "r²SCAN", "starting_structure": "a calculated one from the Alexandria database"}, "ground_state": {"method": "r²SCAN", "program": "dft", "energy_above_hull_meV_per_atom": 107, "magnetic_order": "none"}, "notes_on_the_results": {"notes": ["The parameters are for atoms at rest. Velocities are for the γ ray of 77.3 keV. The splitting has the sign of eQVzz, for the ground level's tabulated quadrupole moment Q of +547 mb (Stone, IAEA, INDC(NDS)-0833, 2021). A site's number counts its element's sites in the structure's order.", "At Au1 the isomer shift comes out as +3.01 mm/s.", "At Au2 the isomer shift comes out as +2.51 mm/s.", "By Löwdin's projections in the DFT code, Au1's d orbitals hold 9.79 electrons, and dxy + dx²−y² − (dxz + dyz)/2 − dz² is −0.06, with z along the axis of Vzz; Au2's d orbitals hold 9.77 electrons, and dxy + dx²−y² − (dxz + dyz)/2 − dz² is +0.03, with z along the axis of Vzz. These counts move charge from anions to cations, so they compare only between sites with like neighbours, and to about 0.03 electron. A positive imbalance makes Vzz more positive, but uneven p orbitals, which aren't counted, often outweigh it.", "The isomer shift is against a source in Pt, from the density at the nucleus by a straight line that is fitted to the measured shifts of 12 sites. It misses those by nearly a fifth of their range, so the shift isn't given as a value."]}, "run_times": {"this_property": ["r²SCAN single point with electric field gradients (14 atoms, 960 k-points): 90 s on 16 vCPUs (Intel Xeon).", "r²SCAN single point with electric field gradients on a coarser k-mesh as a check (14 atoms, 480 k-points): 47 s on 16 vCPUs (Intel Xeon).", "r²SCAN single point (14 atoms, 480 k-points): 92 s on 16 vCPUs (Intel Xeon).", "Together these used 61 vCPU-minutes."]}}